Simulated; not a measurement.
{"formula": "LaLu0.875Sc0.125O3", "space_group": "Pnma", "property": "random alloy", "of": {"alloy": "LaLu1-xScxO3", "x": 0.125}, "method": {"name": "r²SCAN on a special quasirandom cell of 120 atoms, at 0 K and without the entropy of mixing; the gap is HSE06's without spin–orbit coupling, self-consistent on one k-point, plus what a dense mesh adds in the end members, and with degenerate band edges averaged", "program": "The DFT code, and icet 4.0 for the arrangement"}, "notes": ["In our tests two codes' mixing energies differed by up to 1.3 meV per atom, which here would be 0.06 eV in the interaction parameter.", "The cell holds only 3 Sc atoms, so it is a rough stand-in for a random alloy, above all for the bowing.", "The distances are means over each shared site's 6 nearest atoms.", "Coordinates of k are in the reciprocal axes of the conventional cell."], "values": {"band_gap_eV": 6.15, "band_gap_with_spin_orbit_eV": 5.93, "gap_type": "indirect", "valence_top_at": "Γ", "conduction_bottom_at": "near k = (0.05, 0.04, 0.25)", "least_direct_gap_eV": 6.23, "gaps_to_the_conduction_edge_at_other_points_eV": {"zone-boundary point k = (0.5, 0, 0.5)": 6.54}, "bowing_at_this_x_eV": 1.14, "bowing_with_spin_orbit_eV": 1.4, "end_members_gaps_in_this_structure_eV": {"LaLuO3": 6.32, "LaScO3": 5.85}, "mixing_energy_meV_per_atom": 3.2, "interaction_parameter_eV_per_shared_site": 0.144, "formation_energy_eV_per_atom": -3.786, "density_g_per_cm3": 7.93, "volume_Å3_per_atom": 14.47, "volume_above_vegards_law_percent": 0.1, "mean_nearest_neighbour_distances_Å": {"Lu–O": 2.21, "Sc–O": 2.14}}, "structure": {"cell": {"a": 5.985, "b": 8.338, "c": 5.8}, "sites": [["La", "4c", 0.0489, 0.25, 0.486], [{"Lu": 0.875, "Sc": 0.125}, "4a", 0, 0, 0], ["O", "4c", 0.4518, 0.25, 0.6174], ["O", "8d", 0.1971, 0.5623, 0.6957]], "relaxed_in": "r²SCAN", "starting_structure": "one between the relaxed LaLuO3 and LaScO3, both begun in the structure of LaLuO3, which is a calculated one from the Materials Project"}, "ground_state": {"method": "r²SCAN", "program": "dft", "energy_above_hull_meV_per_atom": 3}, "notes_on_the_results": {"notes": ["The gap with spin–orbit coupling is HSE06's, less the 0.22 eV that the coupling takes from r²SCAN's gap in this cell.", "The bowing is of the gap from Γ to near k = (0.05, 0.04, 0.25), which is 6.32 eV in LaLuO3 and 5.98 in LaScO3.", "The structure is the supercell's average, in LaLuO3's symmetry, and the atoms lie up to 0.10 Å from its sites. A learned potential took the relaxation's first steps, and DFT finished it.", "The formation energy is relative to double hcp La, hcp Lu (ferromagnetic in r²SCAN, unlike the real metal; the moments lower that metal by about 25 meV per Lu atom), hcp Sc (ferromagnetic in r²SCAN, unlike the real metal; the moments lower that metal by about 40 meV per Sc atom) and O₂ molecules."], "on_the_method": {"known_error": "In our tests on 19 crystals other than halides to which it gave over 6 eV, HSE06 missed the measured gap, mostly an edge of absorption, by 0.65 eV on average, and was usually too narrow."}}, "run_times": {"this_property": ["r²SCAN single point, 2 runs (20 atoms): 12 s (36 k-points, spin-polarised) and 17 s (144 k-points) on 4 vCPUs (AMD EPYC).", "r²SCAN relaxation (20 atoms, 36 k-points, 6 steps): 9 s on 16 vCPUs (AMD EPYC).", "r²SCAN single point with band energies (20 atoms, 36 k-points, bands at 72 k-points): 15 s on 16 vCPUs (AMD EPYC).", "r²SCAN single point with band energies (20 atoms, 36 k-points, bands at 4 k-points): 35 s on 4 vCPUs (Intel Xeon).", "The learned potential PET-MAD, first guess at the structure, which DFT may not use (20 atoms): 19 s on 4 vCPUs (AMD EPYC).", "r²SCAN single point, 4 runs (20 atoms): from 16 s (36 k-points, spin-polarised) to 25 s (48 k-points) on 4 vCPUs (AMD EPYC), summing to 82 s.", "r²SCAN relaxation (20 atoms, 36 k-points, 5 steps): 16 s on 4 vCPUs (AMD EPYC).", "r²SCAN relaxation (120 atoms, 2×2×2 k-mesh, 5 steps): 2.1 min on 16 vCPUs (AMD EPYC).", "r²SCAN single point with band energies, 2 runs: 9 s (20 atoms, 36 k-points, bands at 72 k-points) and 73 s (120 atoms, 1 k-point, bands at 7 k-points) on 16 vCPUs (AMD EPYC).", "r²SCAN single point with band energies, 4 runs (20 atoms): from 7 s (6 k-points, bands at 4 k-points) to 15 s (36 k-points, bands at 19 k-points) on 4 vCPUs (AMD EPYC), summing to 43 s.", "The learned potential PET-MAD, relaxations of the shaken end members, with the choice of their supercell (120 atoms): 88 s on 4 vCPUs (AMD EPYC).", "HSE06 single point with band energies, 4 runs (20 atoms, bands at 4 k-points): from 21 s (24 k-points) to 32 s (6 k-points) on 16 vCPUs (AMD EPYC), summing to 1.8 min.", "icet and the learned potential PET-MAD, search for a special quasirandom structure, and its relaxation to start DFT from (120 atoms): 86 s on 4 vCPUs (AMD EPYC).", "r²SCAN+SOC single point with band energies, 2 runs (20 atoms, 6 k-points, bands at 4 k-points): 22 to 25 s each on 4 vCPUs (AMD EPYC).", "r²SCAN+SOC single point with band energies (120 atoms, 1 k-point, bands at 2 k-points): 3.4 min on 16 vCPUs (AMD EPYC).", "HSE06 single point with unfolded bands (120 atoms, 1 k-point, bands at 4 k-points): 30 min on 32 vCPUs (AMD EPYC).", "Together these used 19 vCPU-hours.", "Its runs, timed or not, include those on its pure end members."]}}